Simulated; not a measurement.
{"formula": "C16H22Cl6F2N2Sn", "space_group": "P-1", "property": "relaxed structure and formation energy", "method": {"name": "r²SCAN+rVV10", "program": "dft", "known_error": "On molecular and organic crystals with hydrogen in our tests, none with a Hubbard U, it put 14 formation energies 0.1 eV per atom below their measured enthalpies, and made volumes 5% too small, on average. Its competing phases and elements may have used any of our builds. Put on one zero, their energies agreed within 0.13 meV per atom in nine of ten, but about one magnetic run in fifty ended in another state."}, "notes": ["The values with spin–orbit coupling rest on a further run, with no atom moved. All the others leave it out.", "The hull is built from a list of measured and predicted phases of these elements, in the same method. Most of those were relaxed by a learned potential and then loosely by DFT, which in a few left the potential's cell as it was.", "The formation energy leaves out zero-point energy, which matters with so much hydrogen, and in our tests those of compounds rich in N–H bonds lay 0.06 to 0.19 eV per atom below their measured enthalpies.", "The cohesive energy is relative to free atoms, and not to free molecules.", "An organic compound can lie far above the hull and still keep, since its bonds change only over high barriers.", "The groups are judged by their atoms' distances, and leave out bonds to metals.", "A label such as H1 counts that element's sites, in the structure's order.", "Our list of phases has no other structure of this formula, so none was compared.", "In a crystal of molecules, the gap in r²SCAN+rVV10 was typically 35 to 45% narrower than by G₀W₀ in our tests."], "structure": {"cell": {"a": 7.163, "b": 7.92, "c": 10.638, "alpha": 89.31, "beta": 95.04, "gamma": 113.44}, "sites": [["N", "2i", 0.3795, 0.802, 0.1914], ["H", "2i", 0.0446, 0.5883, 0.7043], ["H", "2i", 0.1545, 0.9247, 0.3786], ["H", "2i", 0.2804, 0.5254, 0.2454], ["H", "2i", 0.2362, 0.558, 0.081], ["H", "2i", 0.2407, 0.8137, 0.1857], ["H", "2i", 0.3491, 0.5225, 0.6754], ["H", "2i", 0.3659, 0.1462, 0.6781], ["H", "2i", 0.4881, 0.6009, 0.1484], ["H", "2i", 0.4643, -0.027, 0.6866], ["H", "2i", 0.4416, 0.3408, 0.5028], ["H", "2i", 0.4594, 0.8844, 0.1224], ["Sn", "1a", 0, 0, 0], ["C", "2i", 0.086, 0.7569, 0.5413], ["C", "2i", 0.1353, 0.6439, 0.626], ["C", "2i", 0.1984, 0.8348, 0.441], ["C", "2i", 0.3065, 0.6087, 0.609], ["C", "2i", 0.3433, 0.6072, 0.1647], ["C", "2i", 0.3685, 0.7958, 0.424], ["C", "2i", 0.4226, 0.684, 0.5086], ["C", "2i", 0.4947, 0.879, 0.3167], ["Cl", "2i", 0.105, 0.2617, 0.855], ["Cl", "2i", 0.2162, 0.8694, 0.9073], ["Cl", "2i", 0.2858, 0.1715, 0.1523], ["F", "2i", 0.0787, 0.2059, 0.4423]], "relaxed_in": "r²SCAN+rVV10", "before_relaxation": {"source": "a measured one from the Crystallography Open Database", "space_group": "P-1", "cell": {"a": 7.156, "b": 8.14, "c": 10.836, "alpha": 92.29, "beta": 93.39, "gamma": 111.59}, "sites": [["N", "2i", 0.3929, 0.7972, 0.1862], ["H", "2i", 0.0382, 0.6386, 0.6724], ["H", "2i", 0.1545, 0.8972, 0.369], ["H", "2i", 0.2394, 0.5406, 0.2147], ["H", "2i", 0.2692, 0.5739, 0.0745], ["H", "2i", 0.2831, 0.8255, 0.1778], ["H", "2i", 0.3278, 0.5735, 0.6619], ["H", "2i", 0.3889, 0.1698, 0.6783], ["H", "2i", 0.4497, 0.5733, 0.1636], ["H", "2i", 0.4589, 0.0089, 0.6823], ["H", "2i", 0.4739, 0.3353, 0.505], ["H", "2i", 0.4768, 0.8544, 0.13], ["Sn", "1a", 0, 0, 0], ["C", "2i", 0.0775, 0.7719, 0.5215], ["C", "2i", 0.1214, 0.6772, 0.6083], ["C", "2i", 0.1911, 0.8306, 0.4266], ["C", "2i", 0.2927, 0.6371, 0.6014], ["C", "2i", 0.3325, 0.6042, 0.1572], ["C", "2i", 0.3619, 0.7927, 0.414], ["C", "2i", 0.4127, 0.6936, 0.502], ["C", "2i", 0.494, 0.8628, 0.3114], ["Cl", "2i", 0.1159, 0.2498, 0.8696], ["Cl", "2i", 0.2225, 0.8716, 0.9107], ["Cl", "2i", 0.2658, 0.1562, 0.1584], ["F", "2i", 0.0911, 0.1991, 0.4691]]}}, "values": {"formation_energy_eV_per_atom": -0.391, "energy_above_hull_meV_per_atom": 136, "cohesive_energy_eV_per_atom": 4.42, "band_gap_eV": 3.05, "gap_is_direct": false, "least_direct_gap_eV": 3.07, "density_g_per_cm3": 1.84, "volume_Å3_per_atom": 11.25, "magnetic_order": "none", "formation_energy_with_spin_orbit_eV_per_atom": -0.391, "band_gap_with_spin_orbit_eV": 3.05, "least_direct_gap_with_spin_orbit_eV": 3.08, "covalent_groups_of_non_metals_per_formula_unit": {"C8H11FN": 2}, "dimensions_of_bonding": 0, "is_polar": false, "nearest_neighbours_Å": {"N–H": 1.03, "H–C": 1.08, "C–F": 1.35, "C–C": 1.38, "H–Cl": 2.31, "Sn–Cl": 2.43}, "neighbours": {"N": "2 H at 1.03 Å (106° apart) and 2 C at 1.49 and 1.50 Å (C–N–C 115°)", "H1, H2, H3, H4, H6, H7, H8, H9 and H10": "1 C at 1.08 to 1.09 Å", "H5 and H11": "1 N at 1.03 Å, facing 1 Cl at 2.31 to 2.41 Å (N–H···Cl 141 to 160°)", "Sn": "6 Cl (2 at 2.43, 2 at 2.45 and 2 at 2.48 Å) [SnCl₆ octahedron]", "C1": "1 F at 1.35 Å and 2 C at 1.38 Å", "C2, C3, C4 and C7": "1 H at 1.08 Å and 2 C at 1.38 to 1.40 Å (C–C–C 118 to 120°)", "C5": "3 H at 1.09 Å and 1 N at 1.49 Å", "C6": "3 C (1 at 1.39, 1 at 1.40 and 1 at 1.50 Å)", "C8": "2 H at 1.09 Å (109° apart), 1 C at 1.50 Å and 1 N at 1.50 Å (C–C–N 112°)", "Cl1 and Cl2": "1 H at 2.31 to 2.41 Å (bonded to another atom) and 1 Sn at 2.45 to 2.48 Å", "Cl3": "1 Sn at 2.43 Å", "F": "1 C at 1.35 Å"}, "lowest_mixture_of_other_formulas": [{"formula": "(NH4)2SnCl6", "space_group": "Fm-3m", "share_of_atoms": 0.347, "formation_energy_eV_per_atom": -0.899, "structure_is_from": "the Materials Project"}, {"formula": "CH4", "space_group": "I-43m", "share_of_atoms": 0.306, "formation_energy_eV_per_atom": -0.258, "structure_is_from": "the Materials Project"}, {"formula": "C", "share_of_atoms": 0.265}, {"formula": "HF", "space_group": "Cmc2_1", "share_of_atoms": 0.082, "formation_energy_eV_per_atom": -1.678, "structure_is_from": "our own calculations"}], "energy_above_that_mixture_meV_per_atom": 136}, "measured": ["Measured at an unlisted temperature: a = 7.156 Å, b = 8.140 Å, c = 10.836 Å, α = 92.29°, β = 93.39° and γ = 111.59° (You et al., Dalton transactions, 2020; COD 7704321). The relaxed volume is 5.7% smaller. In the measured cell, the relaxed fractional coordinates put the farthest atom 0.56 Å from its measured place. One C atom's 2 nearest C in the measured crystal lie at a mean of 1.34 Å, and in the relaxed one the same atoms lie at a mean of 1.38 Å. One C atom's nearest F in the measured crystal lies at 1.32 Å, and in the relaxed one those two lie 1.35 Å apart. Either the calculation or the measurement may be at fault, since published coordinates are often much less sure than the cell.", "Measured: optical gap 4.24 eV.", "Measured: volume 11.93 Å³/atom (293 K, diffraction)."], "notes_on_the_results": {"notes": ["DFT reaches this structure both by itself and after a learned potential has taken the relaxation's first steps. No distortion of lower symmetry was looked for, except any that an order of spins or orbitals brings, so the crystal may be unstable against one.", "Its volume ends 6% smaller than in the measured structure from which it began. The calculation leaves out thermal and zero-point expansion.", "The strongest bonds, judged by their lengths, form separate C₈H₁₁NF and SnCl₆ groups, and the shortest contact between those is H–H at 2.25 Å. That joins two of one kind of part, and not parts of different kinds. Between atoms other than H it is N–Cl at 3.26 Å.", "The formation energy is relative to N₂ molecules, H₂ molecules, grey Sn, graphite, Cl₂ molecules and F₂ molecules.", "No moments survive from a start with parallel spins.", "The band gap is indirect, from a point near k = (−0.05, 0.27, 0.3) to the zone-boundary point k = (0, 0, 0.5). At their nearest, the two edges' k-points lie 0.25 Å⁻¹ apart. The least direct gap lies at the zone-boundary point k = (0, 0, 0.5). Here k is in the reciprocal axes of the conventional cell."]}, "run_times": {"relaxation_and_ground_state": ["The learned potential PET-MAD, first guess at the structure, which DFT may not use (49 atoms): 34 s on 4 vCPUs (AMD EPYC).", "r²SCAN+rVV10 single point, 3 runs (49 atoms): from 7 s (12 k-points) to 13 s (18 k-points, spin-polarised) on 16 vCPUs (AMD EPYC), summing to 32 s.", "r²SCAN+rVV10 relaxation, 3 runs (49 atoms): from 21 s (80 k-points, 2 steps) to 40 s (12 k-points, 18 steps) on 16 vCPUs (AMD EPYC), summing to 94 s.", "r²SCAN+rVV10 single point with band energies, 2 runs (49 atoms, 18 k-points): 19 s (bands at 30 k-points) and 21 s (bands at 88 k-points) on 16 vCPUs (AMD EPYC).", "r²SCAN+rVV10+SOC single point with band energies (49 atoms, 12 k-points, bands at 14 k-points): 26 s on 16 vCPUs (AMD EPYC).", "Together these used 53 vCPU-minutes."]}}